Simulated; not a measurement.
{"formula": "Ag3In8Ga", "space_group": "Pm-3m", "property": "electric field gradients and quadrupole couplings", "method": {"name": "r²SCAN", "program": "dft", "known_error": "In our tests on 74 crystals, 83 quadrupole couplings of various elements lay typically 10% from the measured ones, and within 25% four times in five, though small ones can be far off."}, "notes": ["The gradients are for atoms at rest. Vzz is the tensor's principal value of largest size. A coupling is the size of eQVzz/h, for the isotope's tabulated quadrupole moment Q (Stone, IAEA, INDC(NDS)-0833, 2021).", "Spin–orbit coupling is left out, which can move the gradients at and beside In. In our tests it moved some heavy elements' by next to nothing, and Bi's in Bi₂Se₃ by over half."], "caution": "Some of these results are doubtful; see the notes after them.", "values": {"sites": {"Ag": {"Vzz_1e21_V_per_m2": null}, "In": {"Vzz_1e21_V_per_m2": 1.61, "asymmetry": 0.0, "Vzz_axis": "along ⟨111⟩ (towards a neighbouring Ga)", "isotope": "115In", "quadrupole_coupling_size_MHz": 30.1, "highest_NQR_line_MHz": 5.01}, "Ga": {"Vzz_1e21_V_per_m2": 0.0}}}, "structure": {"cell": {"a": 6.631}, "sites": [["Ag", "3c", 0, 0.5, 0.5], ["In", "8g", 0.2512, 0.2512, 0.2512], ["Ga", "1a", 0, 0, 0]], "relaxed_in": "r²SCAN", "starting_structure": "a calculated one from the Alexandria database"}, "ground_state": {"method": "r²SCAN", "program": "dft", "energy_above_hull_meV_per_atom": 0, "magnetic_order": "none"}, "notes_on_the_results": {"notes": ["In 10²¹ V/m², Vzz comes out as +0.55 (asymmetry 0.00) at Ag. That isn't given as a value, since it changes much with the k-points.", "At In, a coarser mesh of k-points changes the gradient by 16%.", "Among the atoms of In, Vzz lies along 4 different directions.", "By Löwdin's projections, In's p orbital along the axis of Vzz holds 0.59 electrons, and the two across it 0.67 each on average. These counts move charge from anions to cations, so they compare only between sites with like neighbours, and to about 0.03 electron. In our tests an imbalance of under 0.2 electron followed the gradient poorly."]}, "run_times": {"this_property": ["r²SCAN single point with electric field gradients, 2 runs (12 atoms): 18 s (500 k-points) and 22 s (686 k-points) on 4 vCPUs (AMD EPYC).", "r²SCAN single point (12 atoms, 500 k-points): 25 s on 4 vCPUs (AMD EPYC).", "Together these used 4.3 vCPU-minutes."]}}